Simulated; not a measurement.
{"material": "amorphous Mg₂Y₂O₅ on Ge", "family": "amorphous insulators on silicon, germanium and other cubic channels", "design": {"channel": "Ge", "host": "Y", "guest": "Mg", "share": 0.5, "nitrogen": 0}, "what": "one periodic stack of amorphous Mg₂Y₂O₅ and Ge(001), with two interfaces", "formula": "Mg30Y30Ge88O91", "method": "A stack is periodic, with two abrupt interfaces on Ge(001), and has no native oxide, interlayer, hydrogen or fixed charge. The insulator has just enough extra anions to take the electrons of the faces' cut bonds. The insulator was melted and quenched between the faces by the learned potential PET-MAD, with every mass set to 25 u, under restraints that keep the channel whole, its back bonds free of anions, the anions apart and the film unpolarised. Then r²SCAN relaxed it for up to about eight steps at one k-point, with the channel's inner planes held, and lined up the two sides by the potentials at their atoms. The insulator's edges are medians over 6 cells of the glass alone, which PET-MAD quenched and r²SCAN relaxed. They are from PBE0 with 1/ε∞ of exact exchange, in one snapshot of PET-MAD's zero-point and 300 K vibrations. The channel's edges are HSE06's at r²SCAN's lattice, with the valence edge raised as spin–orbit coupling raises r²SCAN's. The code is our DFT code, but for the channel's lattice and spin–orbit shift and the glass's ε∞, which are VASP's.", "check_against_measurements": {"summary": "This method failed its check, against internal photoemission from one group on 12 channels and photoemission from seven groups on silicon. Between channels, a change in the insulator's conduction edge over the channel's valence edge was 0.68 eV off (root mean square), where 0.5 was allowed and predicting no change gives 0.70. A change of insulator was 0.69 eV off for electrons, against 0.64, and 0.87 for holes, against 0.92. Without silica, both were about twice as far off as predicting no change. Against internal photoemission, the conduction edges of insulators other than silica lay 0.5 eV too low on silicon, on average, and 0.5 eV too high on germanium. Barriers for holes were 0.7 eV too high on average, and Al₂O₃'s and HfO₂'s on silicon 0.9 to 2.3 eV too high. Nine of the alloy channels weren't compared, SiGe among them. The channel's gap, which the barrier for electrons subtracts, is unchecked, as are the density, the permittivity and the bonds.", "properties": {}}, "caveats": ["The potential feels no long-range field, and it sets where the ions near the interface end up, and so the interface's dipole. Melting eight pairs again in r²SCAN moved their mean barriers by up to 0.7 eV, and the standard errors leave that out.", "A stack has a gap if r²SCAN gives it over 0.3 eV at its one k-point. The others are averaged in, and the mean is unsound if they are the majority.", "By our own rule, a cell is partly crystallised if its cations' strongest Bragg peak is over half a perfect crystal's. Glassy ones have 0.15 to 0.4 of it, and some lie between.", "The hybrid's gaps of these glasses can miss those of real films by about 2 eV either way. Silica's is 9.9 eV against a measured 8.9 (Afanas'ev and Stesmans, 2000)."], "this_stack": {"electron_barrier_ev": 2.522, "hole_barrier_ev": 2.53, "r2scan_gap_at_one_k_point_ev": 0.681}, "mean_of_all_stacks": {"electron_barrier_ev": 2.555, "hole_barrier_ev": 2.498, "percent_with_a_gap": 90.0}, "partly_crystallised": false, "strongest_bragg_peak_of_the_cations": 0.289, "mean_atom_of_the_channel_faces": {"bonds_to_insulator_anions": 2.125, "bonds_to_insulator_cations": 0.125, "bonds_along_the_face": 0.0, "share_with_under_four_bonds": 0.0}, "largest_force_left_ev_angstrom": 0.09, "quench_ps": 14.4, "structure_from_learned_potential": {"lattice_angstrom": [[11.361, 0.0, 0.0], [0.0, 11.361, 0.0], [0.0, 0.0, 31.449]], "sites_fractional": [["Ge", 0.9928, 0.9909, 0.4463], ["Ge", 0.2875, 0.2737, 0.4531], ["Ge", 0.0149, 0.5172, 0.4509], ["Ge", 0.2093, 0.7096, 0.4732], ["Ge", 0.5086, 0.0203, 0.4511], ["Ge", 0.7248, 0.2147, 0.448], ["Ge", 0.475, 0.4938, 0.4602], ["Ge", 0.7912, 0.7724, 0.4508], ["Ge", 0.1372, 0.3803, 0.4091], ["Ge", 0.3794, 0.1311, 0.4038], ["Ge", 0.14, 0.8639, 0.4112], ["Ge", 0.3611, 0.6328, 0.4138], ["Ge", 0.6216, 0.3826, 0.4124], ["Ge", 0.8723, 0.1224, 0.4021], ["Ge", 0.6267, 0.8729, 0.4109], ["Ge", 0.8798, 0.6248, 0.403], ["Ge", 0.0047, 0.2549, 0.3629], ["Ge", 0.249, 0.9993, 0.363], ["Ge", 0.0079, 0.7547, 0.3615], ["Ge", 0.2545, 0.5056, 0.3623], ["Ge", 0.5058, 0.2583, 0.3618], ["Ge", 0.7462, 0.9939, 0.3607], ["Ge", 0.4977, 0.7476, 0.3654], ["Ge", 0.7469, 0.4984, 0.3628], ["Ge", 0.125, 0.125, 0.3161], ["Ge", 0.375, 0.375, 0.3161], ["Ge", 0.125, 0.625, 0.3161], ["Ge", 0.375, 0.875, 0.3161], ["Ge", 0.625, 0.125, 0.3161], ["Ge", 0.875, 0.375, 0.3161], ["Ge", 0.625, 0.625, 0.3161], ["Ge", 0.875, 0.875, 0.3161], ["Ge", 0.0, 0.0, 0.2709], ["Ge", 0.25, 0.25, 0.2709], ["Ge", 0.0, 0.5, 0.2709], ["Ge", 0.25, 0.75, 0.2709], ["Ge", 0.5, 0.0, 0.2709], ["Ge", 0.75, 0.25, 0.2709], ["Ge", 0.5, 0.5, 0.2709], ["Ge", 0.75, 0.75, 0.2709], ["Ge", 0.125, 0.375, 0.2258], ["Ge", 0.375, 0.125, 0.2258], ["Ge", 0.125, 0.875, 0.2258], ["Ge", 0.375, 0.625, 0.2258], ["Ge", 0.625, 0.375, 0.2258], ["Ge", 0.875, 0.125, 0.2258], ["Ge", 0.625, 0.875, 0.2258], ["Ge", 0.875, 0.625, 0.2258], ["Ge", 0.0, 0.25, 0.1806], ["Ge", 0.25, 0.0, 0.1806], ["Ge", 0.0, 0.75, 0.1806], ["Ge", 0.25, 0.5, 0.1806], ["Ge", 0.5, 0.25, 0.1806], ["Ge", 0.75, 0.0, 0.1806], ["Ge", 0.5, 0.75, 0.1806], ["Ge", 0.75, 0.5, 0.1806], ["Ge", 0.125, 0.125, 0.1355], ["Ge", 0.375, 0.375, 0.1355], ["Ge", 0.125, 0.625, 0.1355], ["Ge", 0.375, 0.875, 0.1355], ["Ge", 0.625, 0.125, 0.1355], ["Ge", 0.875, 0.375, 0.1355], ["Ge", 0.625, 0.625, 0.1355], ["Ge", 0.875, 0.875, 0.1355], ["Ge", 0.0035, 0.9945, 0.0913], ["Ge", 0.2506, 0.2534, 0.0915], ["Ge", 0.9997, 0.5013, 0.0861], ["Ge", 0.2434, 0.7537, 0.0914], ["Ge", 0.5073, 0.9953, 0.091], ["Ge", 0.7538, 0.2541, 0.0888], ["Ge", 0.508, 0.5, 0.0875], ["Ge", 0.7479, 0.7501, 0.0867], ["Ge", 0.1383, 0.3769, 0.0426], ["Ge", 0.3857, 0.1321, 0.0517], ["Ge", 0.1186, 0.8704, 0.0429], ["Ge", 0.3797, 0.6422, 0.0493], ["Ge", 0.6489, 0.3879, 0.039], ["Ge", 0.8869, 0.1234, 0.048], ["Ge", 0.6341, 0.887, 0.0401], ["Ge", 0.8774, 0.6334, 0.0378], ["Ge", 0.042, 0.2088, 0.0036], ["Ge", 0.2582, 0.0063, 0.011], ["Ge", 0.975, 0.7793, 0.9886], ["Ge", 0.2703, 0.5169, 0.002], ["Ge", 0.5334, 0.2298, 0.0073], ["Ge", 0.7716, 0.0168, 0.9962], ["Ge", 0.4619, 0.7974, 0.0023], ["Ge", 0.766, 0.5187, 0.9827], ["Y", 0.0595, 0.4415, 0.941], ["Mg", 0.3218, 0.9046, 0.8013], ["O", 0.2422, 0.2104, 0.502], ["O", 0.0807, 0.2129, 0.5775], ["O", 0.5197, 0.7428, 0.8679], ["O", 0.6575, 0.3622, 0.8158], ["O", 0.6405, 0.486, 0.7138], ["Mg", 0.1022, 0.9199, 0.8644], ["Y", 0.3281, 0.8469, 0.7055], ["Y", 0.7626, 0.9846, 0.6271], ["O", 0.2179, 0.1609, 0.6591], ["O", 0.8076, 0.0722, 0.9436], ["Y", 0.2017, 0.581, 0.6589], ["O", 0.3614, 0.7394, 0.8015], ["O", 0.8852, 0.8917, 0.4717], ["Mg", 0.5323, 0.1473, 0.6241], ["Mg", 0.9058, 0.6257, 0.891], ["O", 0.8988, 0.6542, 0.6953], ["O", 0.2267, 0.8182, 0.8882], ["Y", 0.4682, 0.7126, 0.6262], ["Y", 0.1519, 0.3169, 0.6243], ["Mg", 0.2151, 0.5119, 0.5584], ["O", 0.1759, 0.9812, 0.812], ["O", 0.2981, 0.6458, 0.5876], ["O", 0.1114, 0.4332, 0.6889], ["Mg", 0.0536, 0.914, 0.7743], ["Mg", 0.8959, 0.4321, 0.5991], ["O", 0.5129, 0.7796, 0.5595], ["O", 0.5183, 0.5484, 0.7901], ["O", 0.003, 0.7531, 0.9336], ["O", 0.8952, 0.8724, 0.7451], ["Mg", 0.1536, 0.6852, 0.9141], ["Mg", 0.0145, 0.0767, 0.6073], ["Mg", 0.2989, 0.032, 0.6264], ["O", 0.8608, 0.8829, 0.9777], ["O", 0.986, 0.4569, 0.5019], ["O", 0.6669, 0.9808, 0.7872], ["O", 0.3258, 0.856, 0.6354], ["Y", 0.2125, 0.6265, 0.7866], ["O", 0.1159, 0.4519, 0.793], ["Mg", 0.4388, 0.6145, 0.8416], ["O", 0.4873, 0.1919, 0.7658], ["Y", 0.7097, 0.3158, 0.6851], ["O", 0.7186, 0.7165, 0.7756], ["O", 0.8348, 0.5751, 0.5731], ["Mg", 0.9556, 0.4484, 0.8114], ["Y", 0.5568, 0.8254, 0.8052], ["O", 0.776, 0.0755, 0.8564], ["O", 0.6164, 0.1198, 0.474], ["O", 0.9948, 0.2564, 0.953], ["O", 0.4382, 0.9235, 0.7539], ["O", 0.4719, 0.7315, 0.9512], ["O", 0.8358, 0.5453, 0.8384], ["Y", 0.898, 0.195, 0.8922], ["Mg", 0.9415, 0.9195, 0.5339], ["O", 0.494, 0.2484, 0.9542], ["O", 0.6168, 0.0238, 0.5842], ["Y", 0.911, 0.6834, 0.6232], ["Y", 0.4633, 0.5589, 0.7205], ["O", 0.878, 0.4147, 0.7553], ["O", 0.2665, 0.6615, 0.7194], ["O", 0.9379, 0.8755, 0.8376], ["Mg", 0.9384, 0.6307, 0.5267], ["Y", 0.6214, 0.1259, 0.9187], ["O", 0.7328, 0.2847, 0.905], ["O", 0.9587, 0.0873, 0.7708], ["O", 0.2629, 0.5837, 0.5031], ["O", 0.177, 0.2026, 0.7439], ["Y", 0.6391, 0.1692, 0.8128], ["O", 0.0414, 0.0447, 0.4975], ["O", 0.7878, 0.6972, 0.4994], ["Y", 0.9848, 0.2594, 0.5213], ["O", 0.1582, 0.1075, 0.982], ["O", 0.0887, 0.7368, 0.6504], ["Y", 0.4389, 0.3711, 0.8048], ["Mg", 0.1791, 0.4151, 0.8513], ["Mg", 0.8877, 0.7473, 0.794], ["O", 0.0699, 0.5476, 0.8836], ["Y", 0.1716, 0.7959, 0.5907], ["O", 0.9908, 0.7702, 0.5623], ["O", 0.8603, 0.2988, 0.568], ["O", 0.619, 0.9293, 0.9174], ["O", 0.8676, 0.4951, 0.9386], ["Mg", 0.4854, 0.5605, 0.9403], ["O", 0.1505, 0.9814, 0.5852], ["O", 0.7584, 0.7872, 0.6317], ["O", 0.7039, 0.1755, 0.6365], ["O", 0.652, 0.5711, 0.9497], ["O", 0.3714, 0.4566, 0.9656], ["Y", 0.7107, 0.5173, 0.7771], ["O", 0.3111, 0.5077, 0.8367], ["Mg", 0.6235, 0.7519, 0.9166], ["Y", 0.7134, 0.1871, 0.5586], ["O", 0.0555, 0.7281, 0.7755], ["O", 0.5037, 0.2958, 0.6655], ["O", 0.6351, 0.1155, 0.9929], ["Y", 0.1158, 0.164, 0.8102], ["O", 0.5384, 0.2699, 0.5713], ["O", 0.3006, 0.3724, 0.5827], ["O", 0.7442, 0.1817, 0.7398], ["Mg", 0.4935, 0.9536, 0.5532], ["O", 0.7769, 0.7335, 0.8949], ["Mg", 0.0278, 0.7741, 0.7113], ["O", 0.5231, 0.7377, 0.694], ["Y", 0.4004, 0.8927, 0.9033], ["O", 0.057, 0.081, 0.8819], ["Mg", 0.1738, 0.375, 0.7427], ["O", 0.167, 0.5892, 0.9681], ["O", 0.3479, 0.4008, 0.7423], ["O", 0.9586, 0.2811, 0.8307], ["O", 0.5111, 0.2154, 0.8627], ["O", 0.0789, 0.4969, 0.6004], ["O", 0.7153, 0.9526, 0.6942], ["O", 0.8558, 0.4086, 0.6571], ["O", 0.3565, 0.9097, 0.9811], ["O", 0.4404, 0.9649, 0.8401], ["O", 0.5185, 0.5726, 0.5061], ["Mg", 0.8578, 0.0322, 0.7183], ["Y", 0.8279, 0.9074, 0.901], ["Y", 0.6603, 0.6442, 0.5495], ["Mg", 0.9399, 0.4832, 0.7022], ["O", 0.5015, 0.4748, 0.8864], ["Y", 0.4761, 0.4166, 0.613], ["Y", 0.2354, 0.0226, 0.5238], ["O", 0.4408, 0.061, 0.673], ["O", 0.3996, 0.3619, 0.4802], ["O", 0.3878, 0.5416, 0.6566], ["O", 0.1505, 0.9183, 0.7204], ["Y", 0.3641, 0.2208, 0.7091], ["Mg", 0.3868, 0.684, 0.5323], ["Y", 0.3841, 0.3232, 0.9072], ["Mg", 0.3748, 0.1182, 0.8486], ["Y", 0.7314, 0.763, 0.7049], ["O", 0.4258, 0.9785, 0.4955], ["O", 0.0552, 0.6633, 0.4741], ["Y", 0.5739, 0.0391, 0.7267], ["O", 0.279, 0.2597, 0.8341], ["O", 0.9572, 0.057, 0.6667], ["O", 0.8071, 0.2313, 0.4941], ["Y", 0.6938, 0.4485, 0.8804], ["O", 0.3301, 0.0905, 0.9077], ["O", 0.3703, 0.0812, 0.5718], ["O", 0.5807, 0.5686, 0.6033], ["Mg", 0.8361, 0.9867, 0.8042], ["Mg", 0.8805, 0.2475, 0.7708], ["O", 0.8747, 0.0334, 0.5723], ["Mg", 0.3798, 0.2493, 0.5453], ["O", 0.244, 0.8131, 0.5159], ["Mg", 0.1731, 0.1517, 0.9198], ["Mg", 0.1071, 0.0838, 0.7017], ["O", 0.1885, 0.3308, 0.9095]]}, "structure_after_r2scan": {"lattice_angstrom": [[11.361, 0.0, 0.0], [0.0, 11.361, 0.0], [0.0, 0.0, 31.449]], "sites_fractional": [["Ge", 0.9852, 0.9889, 0.4448], ["Ge", 0.2837, 0.2687, 0.4514], ["Ge", 0.0123, 0.5143, 0.4497], ["Ge", 0.207, 0.7054, 0.4708], ["Ge", 0.5033, 0.0169, 0.449], ["Ge", 0.7204, 0.2115, 0.4467], ["Ge", 0.4727, 0.4884, 0.4576], ["Ge", 0.7871, 0.7683, 0.4491], ["Ge", 0.1349, 0.3787, 0.4084], ["Ge", 0.3762, 0.1283, 0.4021], ["Ge", 0.1348, 0.8644, 0.4112], ["Ge", 0.359, 0.6276, 0.413], ["Ge", 0.6212, 0.3808, 0.4121], ["Ge", 0.867, 0.1211, 0.4011], ["Ge", 0.6229, 0.8697, 0.4104], ["Ge", 0.8786, 0.6232, 0.4021], ["Ge", 0.002, 0.2526, 0.3623], ["Ge", 0.2456, 0.9965, 0.3618], ["Ge", 0.0068, 0.7536, 0.3608], ["Ge", 0.253, 0.5035, 0.3613], ["Ge", 0.5047, 0.2571, 0.3611], ["Ge", 0.7432, 0.9908, 0.36], ["Ge", 0.4948, 0.7449, 0.3644], ["Ge", 0.7456, 0.4971, 0.3617], ["Ge", 0.125, 0.125, 0.3161], ["Ge", 0.375, 0.375, 0.3161], ["Ge", 0.125, 0.625, 0.3161], ["Ge", 0.375, 0.875, 0.3161], ["Ge", 0.625, 0.125, 0.3161], ["Ge", 0.875, 0.375, 0.3161], ["Ge", 0.625, 0.625, 0.3161], ["Ge", 0.875, 0.875, 0.3161], ["Ge", 0.0, 0.0, 0.2709], ["Ge", 0.25, 0.25, 0.2709], ["Ge", 0.0, 0.5, 0.2709], ["Ge", 0.25, 0.75, 0.2709], ["Ge", 0.5, 0.0, 0.2709], ["Ge", 0.75, 0.25, 0.2709], ["Ge", 0.5, 0.5, 0.2709], ["Ge", 0.75, 0.75, 0.2709], ["Ge", 0.125, 0.375, 0.2258], ["Ge", 0.375, 0.125, 0.2258], ["Ge", 0.125, 0.875, 0.2258], ["Ge", 0.375, 0.625, 0.2258], ["Ge", 0.625, 0.375, 0.2258], ["Ge", 0.875, 0.125, 0.2258], ["Ge", 0.625, 0.875, 0.2258], ["Ge", 0.875, 0.625, 0.2258], ["Ge", 0.0, 0.25, 0.1806], ["Ge", 0.25, 0.0, 0.1806], ["Ge", 0.0, 0.75, 0.1806], ["Ge", 0.25, 0.5, 0.1806], ["Ge", 0.5, 0.25, 0.1806], ["Ge", 0.75, 0.0, 0.1806], ["Ge", 0.5, 0.75, 0.1806], ["Ge", 0.75, 0.5, 0.1806], ["Ge", 0.125, 0.125, 0.1355], ["Ge", 0.375, 0.375, 0.1355], ["Ge", 0.125, 0.625, 0.1355], ["Ge", 0.375, 0.875, 0.1355], ["Ge", 0.625, 0.125, 0.1355], ["Ge", 0.875, 0.375, 0.1355], ["Ge", 0.625, 0.625, 0.1355], ["Ge", 0.875, 0.875, 0.1355], ["Ge", 0.0023, 0.9943, 0.0916], ["Ge", 0.2504, 0.2529, 0.092], ["Ge", 0.999, 0.5002, 0.0865], ["Ge", 0.2421, 0.753, 0.0914], ["Ge", 0.5055, 0.9962, 0.0911], ["Ge", 0.7529, 0.2543, 0.089], ["Ge", 0.5072, 0.5006, 0.0879], ["Ge", 0.7455, 0.75, 0.087], ["Ge", 0.1347, 0.3734, 0.043], ["Ge", 0.3822, 0.1309, 0.0512], ["Ge", 0.1145, 0.8682, 0.0428], ["Ge", 0.3757, 0.6385, 0.049], ["Ge", 0.6432, 0.3845, 0.0386], ["Ge", 0.8815, 0.1201, 0.0484], ["Ge", 0.6298, 0.8858, 0.04], ["Ge", 0.8732, 0.63, 0.0387], ["Ge", 0.0357, 0.207, 0.0039], ["Ge", 0.2531, 0.0049, 0.0118], ["Ge", 0.9666, 0.7764, 0.9898], ["Ge", 0.2629, 0.5135, 0.0025], ["Ge", 0.529, 0.2267, 0.0067], ["Ge", 0.7661, 0.0146, 0.9966], ["Ge", 0.4566, 0.7949, 0.0024], ["Ge", 0.7597, 0.5173, 0.9833], ["Y", 0.0539, 0.4372, 0.9418], ["Mg", 0.313, 0.9006, 0.8002], ["O", 0.2401, 0.2043, 0.5003], ["O", 0.0715, 0.2087, 0.5772], ["O", 0.5119, 0.7382, 0.8678], ["O", 0.6468, 0.3579, 0.8157], ["O", 0.6309, 0.4801, 0.7133], ["Mg", 0.0941, 0.916, 0.8641], ["Y", 0.3233, 0.8407, 0.7042], ["Y", 0.7557, 0.9815, 0.6264], ["O", 0.2104, 0.1539, 0.6578], ["O", 0.8023, 0.0683, 0.944], ["Y", 0.1947, 0.5761, 0.6575], ["O", 0.3509, 0.7348, 0.8014], ["O", 0.8789, 0.8882, 0.4699], ["Mg", 0.525, 0.1413, 0.6233], ["Mg", 0.8972, 0.6197, 0.8916], ["O", 0.8917, 0.6504, 0.6938], ["O", 0.2172, 0.8151, 0.8893], ["Y", 0.4617, 0.7061, 0.6248], ["Y", 0.1451, 0.3114, 0.6236], ["Mg", 0.2086, 0.5047, 0.5564], ["O", 0.167, 0.977, 0.8117], ["O", 0.292, 0.6382, 0.5856], ["O", 0.1034, 0.4288, 0.6876], ["Mg", 0.0459, 0.9092, 0.7734], ["Mg", 0.8905, 0.429, 0.5981], ["O", 0.5059, 0.7739, 0.5579], ["O", 0.5082, 0.5441, 0.7894], ["O", 0.9943, 0.75, 0.9351], ["O", 0.8881, 0.8663, 0.7441], ["Mg", 0.1442, 0.6815, 0.9149], ["Mg", 0.0099, 0.0696, 0.6063], ["Mg", 0.2926, 0.0247, 0.6253], ["O", 0.8502, 0.8776, 0.9791], ["O", 0.9804, 0.4533, 0.5002], ["O", 0.659, 0.9761, 0.7872], ["O", 0.3186, 0.848, 0.6341], ["Y", 0.205, 0.6204, 0.7856], ["O", 0.1062, 0.4464, 0.7924], ["Mg", 0.4293, 0.6091, 0.8421], ["O", 0.4789, 0.187, 0.7646], ["Y", 0.7017, 0.3111, 0.6843], ["O", 0.7105, 0.7109, 0.7749], ["O", 0.8285, 0.5722, 0.5717], ["Mg", 0.9456, 0.4433, 0.8108], ["Y", 0.548, 0.8199, 0.8047], ["O", 0.7671, 0.0729, 0.857], ["O", 0.6084, 0.1196, 0.471], ["O", 0.9861, 0.254, 0.9539], ["O", 0.4315, 0.9172, 0.7532], ["O", 0.4644, 0.7286, 0.9514], ["O", 0.826, 0.5383, 0.839], ["Y", 0.8907, 0.1921, 0.8922], ["Mg", 0.9358, 0.9164, 0.5325], ["O", 0.4891, 0.2455, 0.9536], ["O", 0.6106, 0.0183, 0.5828], ["Y", 0.9029, 0.6813, 0.6218], ["Y", 0.4548, 0.5546, 0.7196], ["O", 0.8682, 0.4101, 0.7545], ["O", 0.2586, 0.6563, 0.7181], ["O", 0.9285, 0.8708, 0.8377], ["Mg", 0.932, 0.627, 0.5248], ["Y", 0.6161, 0.1221, 0.9184], ["O", 0.726, 0.2819, 0.9055], ["O", 0.9493, 0.0819, 0.771], ["O", 0.2572, 0.5779, 0.5011], ["O", 0.1669, 0.1977, 0.7429], ["Y", 0.6296, 0.1649, 0.8124], ["O", 0.0358, 0.0406, 0.496], ["O", 0.7814, 0.6926, 0.4975], ["Y", 0.9767, 0.2552, 0.521], ["O", 0.1512, 0.1051, 0.9826], ["O", 0.0817, 0.7316, 0.6486], ["Y", 0.4281, 0.3658, 0.8037], ["Mg", 0.1691, 0.41, 0.8511], ["Mg", 0.88, 0.7438, 0.7932], ["O", 0.0613, 0.5433, 0.8846], ["Y", 0.1657, 0.7895, 0.5887], ["O", 0.9844, 0.766, 0.5603], ["O", 0.8507, 0.2978, 0.5664], ["O", 0.6135, 0.9254, 0.918], ["O", 0.8618, 0.4919, 0.9406], ["Mg", 0.4778, 0.5562, 0.9417], ["O", 0.1446, 0.975, 0.5832], ["O", 0.7501, 0.7837, 0.6306], ["O", 0.6966, 0.1713, 0.6355], ["O", 0.6446, 0.5681, 0.951], ["O", 0.3611, 0.4524, 0.9652], ["Y", 0.7001, 0.5124, 0.7766], ["O", 0.3026, 0.5007, 0.8365], ["Mg", 0.6165, 0.7482, 0.9163], ["Y", 0.7064, 0.1825, 0.558], ["O", 0.0488, 0.7232, 0.7754], ["O", 0.4942, 0.2898, 0.6641], ["O", 0.6279, 0.1097, 0.9929], ["Y", 0.107, 0.1597, 0.8094], ["O", 0.5312, 0.2638, 0.5701], ["O", 0.2936, 0.3652, 0.5814], ["O", 0.736, 0.1771, 0.739], ["Mg", 0.4878, 0.9476, 0.5516], ["O", 0.7705, 0.7295, 0.8954], ["Mg", 0.0218, 0.7691, 0.7103], ["O", 0.515, 0.7326, 0.6928], ["Y", 0.3923, 0.8884, 0.9031], ["O", 0.0473, 0.0756, 0.8826], ["Mg", 0.164, 0.3701, 0.7417], ["O", 0.1591, 0.5857, 0.9689], ["O", 0.3382, 0.3958, 0.7413], ["O", 0.9495, 0.2761, 0.8301], ["O", 0.5025, 0.2105, 0.8626], ["O", 0.0725, 0.4898, 0.5985], ["O", 0.7079, 0.9486, 0.6935], ["O", 0.8467, 0.4047, 0.6561], ["O", 0.3524, 0.9075, 0.982], ["O", 0.4305, 0.9597, 0.8396], ["O", 0.5154, 0.5664, 0.5038], ["Mg", 0.8508, 0.0259, 0.718], ["Y", 0.8217, 0.9033, 0.9016], ["Y", 0.6542, 0.64, 0.5481], ["Mg", 0.9311, 0.4789, 0.7013], ["O", 0.4928, 0.473, 0.8872], ["Y", 0.468, 0.4106, 0.6116], ["Y", 0.2299, 0.016, 0.5221], ["O", 0.433, 0.0541, 0.6724], ["O", 0.3961, 0.3576, 0.4768], ["O", 0.381, 0.5367, 0.6552], ["O", 0.1449, 0.9128, 0.7199], ["Y", 0.3558, 0.2155, 0.708], ["Mg", 0.3818, 0.6753, 0.5308], ["Y", 0.376, 0.3202, 0.907], ["Mg", 0.3657, 0.1128, 0.8493], ["Y", 0.7246, 0.759, 0.7042], ["O", 0.4213, 0.975, 0.4936], ["O", 0.0522, 0.6597, 0.4717], ["Y", 0.566, 0.034, 0.7261], ["O", 0.2705, 0.2534, 0.8335], ["O", 0.9512, 0.0495, 0.666], ["O", 0.8022, 0.221, 0.493], ["Y", 0.6837, 0.4437, 0.8799], ["O", 0.3219, 0.0836, 0.9082], ["O", 0.3642, 0.0733, 0.5705], ["O", 0.5724, 0.5621, 0.6008], ["Mg", 0.8278, 0.9834, 0.805], ["Mg", 0.8723, 0.2426, 0.77], ["O", 0.8687, 0.0293, 0.5714], ["Mg", 0.3734, 0.2406, 0.5447], ["O", 0.2383, 0.8085, 0.514], ["Mg", 0.1657, 0.1454, 0.9198], ["Mg", 0.1008, 0.0771, 0.7005], ["O", 0.1801, 0.325, 0.9094]]}, "definitions": "The barrier for holes is the channel's valence edge less the insulator's, and that for electrons is the insulator's conduction edge less the channel's. By our own rule, the glass's valence edge passes over one filled level for every 20 anions, which in oxides usually puts it 0.2 to 0.7 eV under the highest, and with nitrogen can put it further. Its conduction edge passes over up to as many empty levels that are spread over fewer than ten atoms.", "run_times": ["r²SCAN and HSE06 on the channel's crystal in our DFT code (8 atoms): 44 s on 16 vCPUs (Intel Xeon).", "melt, quench and vibrations of the glass with PET-MAD, 6 runs (108 atoms): 1,428 to 1,977 s each on 4 vCPUs (AMD EPYC).", "r²SCAN relaxation of the glass in our DFT code, 6 runs (108 atoms): 84 to 479 s each on 16 vCPUs (AMD EPYC, Intel Xeon).", "levels of the glass in our DFT code, once with HSE06 and twice with dielectric-dependent PBE0, 6 runs (108 atoms): 195 to 563 s each on 16 vCPUs (AMD EPYC, Intel Xeon).", "melt and quench of the insulator on the channel with PET-MAD, 10 runs (239 atoms): 524 to 2,145 s each on 16 vCPUs (AMD EPYC, Intel Xeon).", "r²SCAN relaxation of the stack in our DFT code, 10 runs (239 atoms): 228 to 944 s each on 16 vCPUs (AMD EPYC, Intel Xeon)."]}